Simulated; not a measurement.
{"formula": "YPtZn", "space_group": "Pnma", "property": "optical response and colour of a metal", "method": {"name": "r²SCAN", "program": "dft", "known_error": "In our tests on 21 metals, its reflectance near 633 nm missed the measured one by 4 percentage points in the median, but by 19 to 28 in copper, TiN and AuAl₂, and in an earlier test by 38 in VN."}, "notes": ["The spectrum is that of independent particles, without local fields or spin–orbit coupling. The free electrons' damping isn't calculated, but taken as 0.1 eV. The transitions between bands are smeared by 0.1 eV, and their lifetimes, which would smooth peaks and dips, are left out.", "A reflectance is a flat surface's at normal incidence, and the colour is that of its mirror reflection in daylight. They and ε are means over polarisations. The film is free-standing and has that mean ε, and the sunlight is AM1.5G. The sphere is far smaller than the wavelength, and a value for a range is a mean over photon energy. The dip is the lowest clear local minimum from 390 to 750 nm, and its place is only rough.", "The lowest plasmon is taken as the first energy at which ε₁ rises through zero with an ε₂ under 2, or under 5 if that zero is sharp. The strongest peak of energy loss can lie far higher. Over 8 eV ε₁ often grazes zero, so the plasmon can be many eV wide, and another zero could have counted. Its energy hasn't been tested against measurement."], "caution": "The crystal's structure or ground state is in some doubt; see the notes after the results.", "values": {"unscreened_plasma_energy_of_free_electrons_eV": 4.06, "least_unscreened_plasma_energy_over_polarisations_eV": 2.72, "polarisation_of_plasmon_and_onset": "along b", "lowest_plasmon_eV": 13.05, "interband_onset_eV": null, "reflectance_percent": {"450 nm": 48, "550 nm": 50, "633 nm": 55, "650 nm": 56}, "permittivity_at_633_nm": {"ε1": -3.0, "ε2": 13}, "dip_in_reflectance": {"wavelength_nm": 410, "reflectance_percent": 42}, "interband_ε2": {"0.5 eV": 62, "0.75 eV": 46, "1 eV": 42, "1.25 eV": 35, "1.5 eV": 23, "2 eV": 13, "3 eV": 10, "5 eV": 6.1}, "plasmonic_quality_−ε1/ε2_at_633_nm": 0.23, "colour_CIELAB": {"L*": 76, "a*": 2, "b*": 3, "C*": 3}, "sunlight_absorbed_by_an_opaque_piece_percent": 40, "daylight_through_a_10_nm_film_percent": 32, "width_of_hyperbolic_range_eV": 0.0, "absorption_of_a_small_sphere_in_water_um2_per_um3": {"400 to 700 nm": 20, "700 to 1350 nm": 5.0}, "mean_interband_ε2_from_800_to_2500_nm": 41}, "structure": {"cell": {"a": 6.933, "b": 4.144, "c": 8.091}, "sites": [["Y", "4c", 0.0389, 0.25, 0.1878], ["Pt", "4c", 0.2566, 0.25, 0.8823], ["Zn", "4c", 0.1412, 0.25, 0.5652]], "relaxed_in": "r²SCAN", "starting_structure": "a calculated one from the Materials Cloud three-dimensional crystals database, as copied in the data set Massive Atomic Diversity"}, "ground_state": {"method": "r²SCAN", "program": "dft", "energy_above_hull_meV_per_atom": 0, "magnetic_order": "none"}, "notes_on_the_results": {"notes": ["The free electrons' plasma energy is 4.06 eV (4.2 along a, 5.0 along b and 2.7 along c). The plasmon is given for light polarised along b, where the crystal conducts best. That polarisation's ε₁ first rises through zero at 2.92 eV, but with an ε₂ of 8.6 that is too damped to count as a plasmon. The lowest zero that is sharp, or has little loss, is the plasmon at 13.05 eV.", "For light polarised along b, the ε₂ of the transitions between bands is already over 1 at 0.3 eV, the lowest energy that is looked at, so no onset is given. A clear window, in which it stays under 1 just above the plasmon, is looked for only where the plasmon lies under 5 eV.", "At 633 nm, by axis, ε is −8.3 + 9.7i along a, −5.0 + 14i along b and 4.3 + 15i along c. Depending on the polarisation, it reflects 64% along a, 56% along b and 45% along c, a contrast of 19 points.", "The absorption of a small sphere of it in water has no strong, clear peak between 0.5 and 5 eV, but rises to 82 μm² per μm³ by 5 eV. The sphere's plasmon needs ε₁ near −3.5 and a small ε₂.", "From 2.87 eV to 3.95 eV, ε₁ is negative for one polarisation and positive for another, and that is the widest of several such stretches. But to count as hyperbolic it has to be larger in size than ε₂ in both, and no such range is 0.05 eV wide. Within that stretch it comes nearest at 3.01 eV, where ε is 1.7 + 8.9i along a, 1.0 + 9.6i along b and −2.4 + 12i along c.", "The remaining notes are on the crystal's structure and ground state.", "Learned potentials relaxed some other structures of this formula and put them higher, and DFT didn't calculate them, so one may still be lower."]}, "run_times": {"this_property": ["r²SCAN single point with independent-particle optics (12 atoms, 270 k-points, 108 empty bands): 31 min on 4 vCPUs (AMD EPYC)."]}}